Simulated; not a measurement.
{"formula": "ZrGa2Al", "space_group": "I-4m2", "property": "orbital make-up of the electronic states", "method": {"name": "r²SCAN, with Löwdin's projections of the states", "program": "our DFT code", "known_error": "In our tests on 61 crystals, our DFT code and VASP agreed within 0.05 eV on a centre and 1 point on a share nine times in ten, but another choice of orbitals often changes a share by 10 to 60% of itself, and typically moves a centre by 0.1 eV, or by 0.3 for an early metal's d and 0.7 for a metal's p."}, "notes": ["Our DFT code projects the states on free atoms' orbitals, made orthogonal by Löwdin's method, and our own script averages over energy, so counts and shares are approximate.", "A shell's centre is the mean energy of the middle 80% of its filled states, over all its element's atoms, and its marks are the means around their 10% and 90% points. Its count includes its share of the bonds, so a formally empty shell has one too.", "Energies are from the Fermi level, and states are counted down to −17 eV. A shell may have gaps between its marks, so its centre is a mean and needn't be a level. Weight in a distant band can pull a mark far out, and the centre too.", "Densities of states are of both spins, and are converged to about 5%, except beside narrow peaks and in dips. Those at the Fermi level are averaged over about 0.1 eV, so beside a steep edge they take in its tail.", "The rest of the states lies in shells that aren't named, such as most elements' outer s, or in no orbital, as between the atoms. Most metals' empty p shells aren't projected on, so their neighbours' counts and shares take in part of that weight."], "caution": "The crystal's structure or ground state is in some doubt; see the notes after the results.", "structure": {"cell": {"a": 3.888, "c": 9.136}, "sites": [["Zr", "2a", 0, 0, 0], ["Ga", "2b", 0, 0, 0.5], ["Ga", "2c", 0, 0.5, 0.25], ["Al", "2d", 0, 0.5, 0.75]], "relaxed_in": "r²SCAN", "starting_structure": "a calculated one from the Alexandria database"}, "values": {"filled_shells": {"Zr 4d": {"electrons_per_atom": 3.4, "centre_eV": -1.97, "lower_mark_eV": -5.8, "upper_mark_eV": -0.4}, "Ga 4s": {"electrons_per_atom": 1.1, "centre_eV": -6.08, "lower_mark_eV": -9.2, "upper_mark_eV": -2.2}, "Ga 4p": {"electrons_per_atom": 2.0, "centre_eV": -3.18, "lower_mark_eV": -7.6, "upper_mark_eV": -0.8}, "Al 3p": {"electrons_per_atom": 2.0, "centre_eV": -3.41, "lower_mark_eV": -8.3, "upper_mark_eV": -0.8}}, "states_at_the_fermi_level_per_eV_per_atom": 0.27, "mean_states_per_eV_per_atom_in_ranges_from_the_fermi_level": {"−1.5 to 0 eV": 0.6, "−0.3 to 0 eV": 0.31, "0 to 0.3 eV": 0.24, "0 to 1.5 eV": 0.21}, "shares_at_the_fermi_level_percent": {"Zr 4d": 57, "Ga 4p": 24, "Al 3p": 12, "Ga 4s": 3, "the rest": 4}, "states_at_the_fermi_level_per_eV_per_atom_of_its_element": {"Zr 4d": 0.61, "Ga 4s": 0.017, "Ga 4p": 0.13, "Al 3p": 0.13}}, "ground_state": {"method": "r²SCAN", "program": "our DFT code", "energy_above_hull_meV_per_atom": 28, "magnetic_order": "none"}, "notes_on_the_results": {"notes": ["Within 1.5 eV of the Fermi level the density of states, per eV and atom and averaged over about 0.1 eV, is highest (0.83) at −1.15 eV. It stays above half of that from −2.28 to −0.38 eV, which reaches beyond those 1.5 eV. Within 1.5 eV of the Fermi level it is lowest (0.14) at +1.10 eV.", "The remaining notes are on the crystal's structure and ground state.", "The crystal lies 28 meV per atom above another structure of this formula, one from our own calculations in space group I4/mmm."]}, "run_times": {"this_property": ["Our DFT code, r²SCAN single point with density of states (4 atoms, 10×10×10 k-mesh, 18×18×18 k-mesh for the density of states): 41 s on 4 vCPUs (AMD EPYC)."]}}